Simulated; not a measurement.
{"series": "H replaced by Cl, on Si(111), with one H on each top Si atom", "what_changes": "the coverage", "about": "These values are gathered from the members' own records, and the series may have further members that aren't given here. A pair of members is compared in the methods that have both. The methods disagree on it if two put it in opposite orders, each by more than any stated margin, and it's otherwise too close to tell if one is within that margin. Signs are counted likewise. A percentage is null where the mean size is within the margin. Agreement between methods doesn't show that they're right.", "quantities": [{"quantity": "the mean energy of H(surface) + HCl(g) → Cl(surface) + H₂(g), in eV", "methods_and_checks": ["r²SCAN+rVV10, on the lowest structures that a search on learned potentials and DFT's relaxations found. A mean or a change counts from the starting surface. RPBE, rev-vdW-DF2 and HSE06 are single points on the r²SCAN+rVV10 structures and lattice, and of those only rev-vdW-DF2 has dispersion. The cell keeps the untreated lattice, so a modified layer can be strained. Energies have no zero-point, thermal or spin–orbit terms, and none is a barrier. Against measurements, r²SCAN+rVV10 overbound atoms on metals by a mean 12% of their bonds (28% for halogens), where RPBE erred by 5%, and its shifts of levels were off by 38%. Both missed our marks. No binding energy was checked on a semiconductor."], "members": [{"member": "0.9 per nm², or 1/9 for each (1×1) cell of the unreconstructed face", "note": "The added atoms lie on the surface, and break none of its back bonds.", "r²SCAN+rVV10": -0.88, "RPBE": -0.65, "rev-vdW-DF2": -0.89, "HSE06": -0.67}, {"member": "2.6 per nm², or 1/3 for each (1×1) cell of the unreconstructed face", "note": "The added atoms lie on the surface, and break none of its back bonds.", "r²SCAN+rVV10": -0.87, "RPBE": -0.64, "rev-vdW-DF2": -0.88, "HSE06": -0.66}, {"member": "5.2 per nm², or 2/3 for each (1×1) cell of the unreconstructed face", "note": "The added atoms lie on the surface, and break none of its back bonds.", "r²SCAN+rVV10": -0.84, "RPBE": -0.58, "rev-vdW-DF2": -0.84, "HSE06": -0.61}, {"member": "7.8 per nm², or 1 for each (1×1) cell of the unreconstructed face", "note": "The added atoms lie on the surface, and break none of its back bonds.", "r²SCAN+rVV10": -0.81, "RPBE": -0.52, "rev-vdW-DF2": -0.81, "HSE06": -0.57}], "agreement": {"margin": 0.03, "all methods": {"on_each_member's_sign": {"agree": 4, "disagree": 0}, "on_each_pair's_order": {"agree": 3, "disagree": 0, "too_close_to_tell": 3}}, "RPBE against r²SCAN+rVV10": {"on_each_member's_sign": {"agree": 4, "disagree": 0}, "on_each_pair's_order": {"agree": 3, "disagree": 0, "too_close_to_tell": 3}, "mean_difference": 0.253, "mean_absolute_difference_as_percent_of_the_mean_size": 29.7, "mean_absolute_difference_in_changes_between_members_as_percent_of_their_mean_size": 87.5}, "rev-vdW-DF2 against r²SCAN+rVV10": {"on_each_member's_sign": {"agree": 4, "disagree": 0}, "on_each_pair's_order": {"agree": 3, "disagree": 0, "too_close_to_tell": 3}, "mean_difference": -0.005, "mean_absolute_difference_as_percent_of_the_mean_size": 0.6, "mean_absolute_difference_in_changes_between_members_as_percent_of_their_mean_size": 16.7}, "HSE06 against r²SCAN+rVV10": {"on_each_member's_sign": {"agree": 4, "disagree": 0}, "on_each_pair's_order": {"agree": 3, "disagree": 0, "too_close_to_tell": 3}, "mean_difference": 0.223, "mean_absolute_difference_as_percent_of_the_mean_size": 26.2, "mean_absolute_difference_in_changes_between_members_as_percent_of_their_mean_size": 45.8}}}, {"quantity": "the rise of the vacuum level over the slab's inside, in eV", "methods_and_checks": ["r²SCAN+rVV10, on the lowest structures that a search on learned potentials and DFT's relaxations found. A mean or a change counts from the starting surface. RPBE, rev-vdW-DF2 and HSE06 are single points on the r²SCAN+rVV10 structures and lattice, and of those only rev-vdW-DF2 has dispersion. The cell keeps the untreated lattice, so a modified layer can be strained. Energies have no zero-point, thermal or spin–orbit terms, and none is a barrier. Against measurements, r²SCAN+rVV10 overbound atoms on metals by a mean 12% of their bonds (28% for halogens), where RPBE erred by 5%, and its shifts of levels were off by 38%. Both missed our marks. No binding energy was checked on a semiconductor."], "members": [{"member": "0.9 per nm², or 1/9 for each (1×1) cell of the unreconstructed face", "r²SCAN+rVV10": 0.21, "RPBE": 0.2, "rev-vdW-DF2": 0.2, "HSE06": 0.22}, {"member": "2.6 per nm², or 1/3 for each (1×1) cell of the unreconstructed face", "r²SCAN+rVV10": 0.57, "RPBE": 0.54, "rev-vdW-DF2": 0.54, "HSE06": 0.61}, {"member": "5.2 per nm², or 2/3 for each (1×1) cell of the unreconstructed face", "r²SCAN+rVV10": 0.9, "RPBE": 0.85, "rev-vdW-DF2": 0.86, "HSE06": 0.97}, {"member": "7.8 per nm², or 1 for each (1×1) cell of the unreconstructed face", "r²SCAN+rVV10": 1.1, "RPBE": 1.02, "rev-vdW-DF2": 1.04, "HSE06": 1.19}], "agreement": {"margin": 0.03, "all methods": {"on_each_member's_sign": {"agree": 4, "disagree": 0}, "on_each_pair's_order": {"agree": 6, "disagree": 0}}, "RPBE against r²SCAN+rVV10": {"on_each_member's_sign": {"agree": 4, "disagree": 0}, "on_each_pair's_order": {"agree": 6, "disagree": 0}, "mean_difference": -0.0425, "mean_absolute_difference_as_percent_of_the_mean_size": 6.1, "mean_absolute_difference_in_changes_between_members_as_percent_of_their_mean_size": 7.7}, "rev-vdW-DF2 against r²SCAN+rVV10": {"on_each_member's_sign": {"agree": 4, "disagree": 0}, "on_each_pair's_order": {"agree": 6, "disagree": 0}, "mean_difference": -0.035, "mean_absolute_difference_as_percent_of_the_mean_size": 5.0, "mean_absolute_difference_in_changes_between_members_as_percent_of_their_mean_size": 5.3}, "HSE06 against r²SCAN+rVV10": {"on_each_member's_sign": {"agree": 4, "disagree": 0}, "on_each_pair's_order": {"agree": 6, "disagree": 0}, "mean_difference": 0.0525, "mean_absolute_difference_as_percent_of_the_mean_size": 7.6, "mean_absolute_difference_in_changes_between_members_as_percent_of_their_mean_size": 9.0}}}, {"quantity": "the energy to take off SiCl(g), in eV", "methods_and_checks": ["r²SCAN+rVV10. Each value is one local removal from the lowest structure that a search found, with ligands from within 5 Å. What stays behind was only relaxed, so a value is an upper bound, and can jump by several eV between members with the atom that was within reach and how well its hole heals. All the methods share those structures, so their agreement doesn't make such a jump a trend in etching. None has been checked against a measurement. RPBE, rev-vdW-DF2 and HSE06 are single points on the r²SCAN+rVV10 structures and lattice, and of those only rev-vdW-DF2 has dispersion. The cell keeps the untreated lattice, so a modified layer can be strained. Energies have no zero-point, thermal or spin–orbit terms, and none is a barrier."], "members": [{"member": "0.9 per nm², or 1/9 for each (1×1) cell of the unreconstructed face", "note": "Bonds cut: 3 Si–Si. It had 1 of its 1 ligand already. Its own record lists a doubt.", "r²SCAN+rVV10": 6.39, "RPBE": 5.21, "rev-vdW-DF2": 5.81, "HSE06": 6.28}, {"member": "2.6 per nm², or 1/3 for each (1×1) cell of the unreconstructed face", "note": "Bonds cut: 3 Si–Si. It had 1 of its 1 ligand already. Its own record lists a doubt.", "r²SCAN+rVV10": 6.39, "RPBE": 5.19, "rev-vdW-DF2": 5.8, "HSE06": 6.27}, {"member": "5.2 per nm², or 2/3 for each (1×1) cell of the unreconstructed face", "note": "Bonds cut: 3 Si–Si. It had 1 of its 1 ligand already. Its own record lists a doubt.", "r²SCAN+rVV10": 6.33, "RPBE": 5.03, "rev-vdW-DF2": 5.73, "HSE06": 6.16}, {"member": "7.8 per nm², or 1 for each (1×1) cell of the unreconstructed face", "note": "Bonds cut: 3 Si–Si. It had 1 of its 1 ligand already. Its own record lists a doubt.", "r²SCAN+rVV10": 6.27, "RPBE": 4.87, "rev-vdW-DF2": 5.66, "HSE06": 6.06}], "agreement": {"margin": 0.03, "all methods": {"on_each_member's_sign": {"agree": 4, "disagree": 0}, "on_each_pair's_order": {"agree": 5, "disagree": 0, "too_close_to_tell": 1}}, "RPBE against r²SCAN+rVV10": {"on_each_member's_sign": {"agree": 4, "disagree": 0}, "on_each_pair's_order": {"agree": 5, "disagree": 0, "too_close_to_tell": 1}, "mean_difference": -1.27, "mean_absolute_difference_as_percent_of_the_mean_size": 20.0, "mean_absolute_difference_in_changes_between_members_as_percent_of_their_mean_size": 181.0}, "rev-vdW-DF2 against r²SCAN+rVV10": {"on_each_member's_sign": {"agree": 4, "disagree": 0}, "on_each_pair's_order": {"agree": 5, "disagree": 0, "too_close_to_tell": 1}, "mean_difference": -0.595, "mean_absolute_difference_as_percent_of_the_mean_size": 9.4, "mean_absolute_difference_in_changes_between_members_as_percent_of_their_mean_size": 23.8}, "HSE06 against r²SCAN+rVV10": {"on_each_member's_sign": {"agree": 4, "disagree": 0}, "on_each_pair's_order": {"agree": 5, "disagree": 0, "too_close_to_tell": 1}, "mean_difference": -0.152, "mean_absolute_difference_as_percent_of_the_mean_size": 2.4, "mean_absolute_difference_in_changes_between_members_as_percent_of_their_mean_size": 83.3}}}, {"quantity": "the energy to take off SiCl₂(g), in eV", "methods_and_checks": ["r²SCAN+rVV10. Each value is one local removal from the lowest structure that a search found, with ligands from within 5 Å. What stays behind was only relaxed, so a value is an upper bound, and can jump by several eV between members with the atom that was within reach and how well its hole heals. All the methods share those structures, so their agreement doesn't make such a jump a trend in etching. None has been checked against a measurement. RPBE, rev-vdW-DF2 and HSE06 are single points on the r²SCAN+rVV10 structures and lattice, and of those only rev-vdW-DF2 has dispersion. The cell keeps the untreated lattice, so a modified layer can be strained. Energies have no zero-point, thermal or spin–orbit terms, and none is a barrier."], "members": [{"member": "2.6 per nm², or 1/3 for each (1×1) cell of the unreconstructed face", "note": "Bonds cut: 3 Si–Si, 1 Si–H and 2 Si–Cl. It had none of its 2 ligands, and took 2 from other atoms.", "r²SCAN+rVV10": 6.56, "RPBE": 5.4, "rev-vdW-DF2": 6.15, "HSE06": 6.32}, {"member": "5.2 per nm², or 2/3 for each (1×1) cell of the unreconstructed face", "note": "Bonds cut: 3 Si–Si and 1 Si–Cl. It had 1 of its 2 ligands, and took 1 from other atoms. Its own record lists a doubt.", "r²SCAN+rVV10": 6.04, "RPBE": 4.41, "rev-vdW-DF2": 5.27, "HSE06": 5.75}, {"member": "7.8 per nm², or 1 for each (1×1) cell of the unreconstructed face", "note": "Bonds cut: 3 Si–Si and 1 Si–Cl. It had 1 of its 2 ligands, and took 1 from other atoms. Its own record lists a doubt.", "r²SCAN+rVV10": 5.92, "RPBE": 4.12, "rev-vdW-DF2": 5.12, "HSE06": 5.54}], "agreement": {"margin": 0.03, "all methods": {"on_each_member's_sign": {"agree": 3, "disagree": 0}, "on_each_pair's_order": {"agree": 3, "disagree": 0}}, "RPBE against r²SCAN+rVV10": {"on_each_member's_sign": {"agree": 3, "disagree": 0}, "on_each_pair's_order": {"agree": 3, "disagree": 0}, "mean_difference": -1.53, "mean_absolute_difference_as_percent_of_the_mean_size": 24.8, "mean_absolute_difference_in_changes_between_members_as_percent_of_their_mean_size": 100.0}, "rev-vdW-DF2 against r²SCAN+rVV10": {"on_each_member's_sign": {"agree": 3, "disagree": 0}, "on_each_pair's_order": {"agree": 3, "disagree": 0}, "mean_difference": -0.66, "mean_absolute_difference_as_percent_of_the_mean_size": 10.7, "mean_absolute_difference_in_changes_between_members_as_percent_of_their_mean_size": 60.9}, "HSE06 against r²SCAN+rVV10": {"on_each_member's_sign": {"agree": 3, "disagree": 0}, "on_each_pair's_order": {"agree": 3, "disagree": 0}, "mean_difference": -0.303, "mean_absolute_difference_as_percent_of_the_mean_size": 4.9, "mean_absolute_difference_in_changes_between_members_as_percent_of_their_mean_size": 21.9}}}, {"quantity": "the energy to take off SiCl₄(g), in eV", "methods_and_checks": ["r²SCAN+rVV10. Each value is one local removal from the lowest structure that a search found, with ligands from within 5 Å. What stays behind was only relaxed, so a value is an upper bound, and can jump by several eV between members with the atom that was within reach and how well its hole heals. All the methods share those structures, so their agreement doesn't make such a jump a trend in etching. None has been checked against a measurement. RPBE, rev-vdW-DF2 and HSE06 are single points on the r²SCAN+rVV10 structures and lattice, and of those only rev-vdW-DF2 has dispersion. The cell keeps the untreated lattice, so a modified layer can be strained. Energies have no zero-point, thermal or spin–orbit terms, and none is a barrier."], "members": [{"member": "5.2 per nm², or 2/3 for each (1×1) cell of the unreconstructed face", "note": "Bonds cut: 3 Si–Si and 3 Si–Cl. It had 1 of its 4 ligands, and took 3 from other atoms. Its own record lists a doubt.", "r²SCAN+rVV10": 6.58, "RPBE": 5.1, "rev-vdW-DF2": 6.37, "HSE06": 6.33}, {"member": "7.8 per nm², or 1 for each (1×1) cell of the unreconstructed face", "note": "Bonds cut: 3 Si–Si and 3 Si–Cl. It had 1 of its 4 ligands, and took 3 from other atoms. Its own record lists a doubt.", "r²SCAN+rVV10": 6.4, "RPBE": 4.55, "rev-vdW-DF2": 6.02, "HSE06": 5.98}], "agreement": {"margin": 0.03, "all methods": {"on_each_member's_sign": {"agree": 2, "disagree": 0}, "on_each_pair's_order": {"agree": 1, "disagree": 0}}, "RPBE against r²SCAN+rVV10": {"on_each_member's_sign": {"agree": 2, "disagree": 0}, "on_each_pair's_order": {"agree": 1, "disagree": 0}, "mean_difference": -1.67, "mean_absolute_difference_as_percent_of_the_mean_size": 25.7, "mean_absolute_difference_in_changes_between_members_as_percent_of_their_mean_size": 205.6}, "rev-vdW-DF2 against r²SCAN+rVV10": {"on_each_member's_sign": {"agree": 2, "disagree": 0}, "on_each_pair's_order": {"agree": 1, "disagree": 0}, "mean_difference": -0.295, "mean_absolute_difference_as_percent_of_the_mean_size": 4.5, "mean_absolute_difference_in_changes_between_members_as_percent_of_their_mean_size": 94.4}, "HSE06 against r²SCAN+rVV10": {"on_each_member's_sign": {"agree": 2, "disagree": 0}, "on_each_pair's_order": {"agree": 1, "disagree": 0}, "mean_difference": -0.335, "mean_absolute_difference_as_percent_of_the_mean_size": 5.2, "mean_absolute_difference_in_changes_between_members_as_percent_of_their_mean_size": 94.4}}}]}